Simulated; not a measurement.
{"formula": "Ra2P2S6", "space_group": "P2_1/c", "property": "spin–orbit splittings at the band edges", "method": {"name": "r²SCAN with spin–orbit coupling", "program": "dft", "known_error": "In our tests on 11 semiconductors with no atom heavier than tellurium, r²SCAN's split-off energies were typically 5% under the measured ones (in Carrier and Wei, arXiv:cond-mat/0403409), while its gaps are usually too narrow, and its spin splittings have had only one test against measurement (Sakano et al., arXiv:1205.3005)."}, "notes": ["The bands, and so the gap, were made self-consistent with spin–orbit coupling, with no atom moved.", "The crystal has an inversion, which with time reversal keeps every level twofold, so no band's spins are split.", "Coordinates of k are in the reciprocal axes of the conventional cell.", "The remaining notes are on the crystal's structure and ground state.", "Nearly all the compounds of Ra from which the hull is built are copies of like elements' compounds, so a missing competing phase is likelier than usual.", "The gap in r²SCAN+rVV10 is typically 20 to 30% too narrow, by our tests."], "caution": "The crystal's structure or ground state is in some doubt; see the notes after the results.", "values": {"r²SCAN_gap_without_the_coupling_eV": 3.48, "r²SCAN_gap_with_the_coupling_eV": 3.48, "valence_top_at": "Γ", "conduction_bottom_at": "near k = (0.07, 0.39, 0.3)", "valence_spin_splitting_meV": 0, "valence_spin_splitting_coefficient_α_eV_Å": 0, "conduction_spin_splitting_meV": 0, "conduction_spin_splitting_coefficient_α_eV_Å": 0}, "structure": {"cell": {"a": 6.87, "b": 7.435, "c": 12.483, "beta": 124.52}, "sites": [["Ra", "4e", 0.2201, 0.0711, 0.2471], ["P", "4e", 0.4739, 0.6218, 0.442], ["S", "4e", 0.2792, 0.7098, 0.973], ["S", "4e", 0.2963, 0.541, 0.2543], ["S", "4e", 0.1992, 0.2804, 0.4858]], "relaxed_in": "r²SCAN+rVV10", "starting_structure": "a guess, made by putting other elements into another crystal's structure, with its cell estimated from like compounds, by learned potentials and a fit to DFT's volumes"}, "ground_state": {"method": "r²SCAN+rVV10", "program": "dft", "energy_above_hull_meV_per_atom": 0, "magnetic_order": "none"}, "notes_on_the_results": {"notes": ["Without the coupling, neither edge is a threefold level that lies clear of the other bands, so no split-off energy is given.", "The remaining notes are on the crystal's structure and ground state.", "The crystal's relaxation moved far from the starting structure."]}, "run_times": {"this_property": ["r²SCAN single point (20 atoms, 24 k-points): 25 s on 4 vCPUs (Intel Xeon).", "r²SCAN single point (20 atoms, 72 k-points): 22 s on 16 vCPUs (Intel Xeon).", "r²SCAN single point with band energies, 3 runs (20 atoms, 24 k-points): from 12 s (bands at 54 k-points) to 26 s (bands at 30 k-points) on 16 vCPUs, summing to 63 s.", "r²SCAN+SOC single point with band energies (20 atoms, 24 k-points, with a search for the band edges over many further k-points): 16 min on 16 vCPUs (AMD EPYC).", "Together these used 4.8 vCPU-hours."]}}